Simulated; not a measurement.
{"formula": "ZnS", "space_group": "P3m1", "property": "band gap", "method": {"name": "HSE06, without phonons or spin–orbit coupling, but for the values that name the coupling", "program": "dft", "known_error": "In our tests on 150 semiconductors to which it gave 1 to 4 eV, HSE06 missed the measured gap by 0.3 eV on average, and was up to about 1 eV too narrow in ionic ones."}, "values": {"band_gap_eV": 3.39, "gap_type": "direct", "valence_top_at": "Γ", "conduction_bottom_at": "Γ", "least_direct_gap_eV": 3.39, "band_gap_with_spin_orbit_eV": 3.37}, "measured": ["Measured on ZnS (cubic, F-43m): band gap 3.67 eV (298 K).", "Measured on ZnS (cubic, F-43m): band gap 3.68 eV (298 K).", "Measured on ZnS (zincblende, F-43m): band gap 3.66 eV (300 K).", "Measured on ZnS (sphalerite, F-43m): band gap 3.6 eV.", "Measured on ZnS (phase not stated): band gap 3.67 eV (bulk).", "Measured on ZnS (β, F-43m): band gap 3.6 eV (0 K)."], "structure": {"cell": {"a": 3.81, "c": 49.821}, "sites": [["Zn", "1a", 0, 0, 0], ["Zn", "1a", 0, 0, 0.1251], ["Zn", "1a", 0, 0, 0.3125], ["Zn", "1a", 0, 0, 0.4376], ["Zn", "1a", 0, 0, 0.6875], ["Zn", "1a", 0, 0, 0.8127], ["Zn", "1b", "1/3", "2/3", 0.0625], ["Zn", "1b", "1/3", "2/3", 0.25], ["Zn", "1b", "1/3", "2/3", 0.5], ["Zn", "1b", "1/3", "2/3", 0.6251], ["Zn", "1b", "1/3", "2/3", 0.8751], ["Zn", "1c", "2/3", "1/3", 0.1876], ["Zn", "1c", "2/3", "1/3", 0.375], ["Zn", "1c", "2/3", "1/3", 0.5625], ["Zn", "1c", "2/3", "1/3", 0.7501], ["Zn", "1c", "2/3", "1/3", 0.9375], ["S", "1a", 0, 0, 0.0468], ["S", "1a", 0, 0, 0.1719], ["S", "1a", 0, 0, 0.3593], ["S", "1a", 0, 0, 0.4844], ["S", "1a", 0, 0, 0.7344], ["S", "1a", 0, 0, 0.8595], ["S", "1b", "1/3", "2/3", 0.1095], ["S", "1b", "1/3", "2/3", 0.2968], ["S", "1b", "1/3", "2/3", 0.5468], ["S", "1b", "1/3", "2/3", 0.6719], ["S", "1b", "1/3", "2/3", 0.9219], ["S", "1c", "2/3", "1/3", 0.2344], ["S", "1c", "2/3", "1/3", 0.4219], ["S", "1c", "2/3", "1/3", 0.6095], ["S", "1c", "2/3", "1/3", 0.797], ["S", "1c", "2/3", "1/3", 0.9844]], "relaxed_in": "r²SCAN", "starting_structure": "a calculated one from the Materials Project"}, "ground_state": {"method": "r²SCAN", "program": "dft", "energy_above_hull_meV_per_atom": 0, "band_gap_eV": 2.72, "magnetic_order": "none"}, "notes_on_the_results": {"notes": ["The gap with spin–orbit coupling is HSE06's, less the 0.02 eV that the coupling takes from the gap in r²SCAN on this structure."]}, "run_times": {"this_property": ["HSE06 single point with band energies (32 atoms, 36 k-points, bands at 1 k-point): 45 s on 32 vCPUs (Intel Xeon).", "r²SCAN+SOC single point with band energies (32 atoms, 36 k-points, with a search for the band edges over many further k-points): 2.1 min on 16 vCPUs (AMD EPYC).", "Together these used 58 vCPU-minutes.", "Of these, the runs added for a study of the band edges with spin–orbit coupling (methods run: r²SCAN+SOC) used 34 vCPU-minutes.", "A calculation may also rest on runs that weren't added for it."]}}